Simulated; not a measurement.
{"formula": "TaRuAs", "space_group": "P-6m2", "property": "band gap", "method": {"name": "HSE06, without phonons or spin–orbit coupling, but for the values that name the coupling", "program": "dft", "known_error": "In our tests HSE06 closed several narrow gaps, of up to 0.3 eV, and an optical one of 0.75 eV. A zero can also be false where the real crystal has a lower symmetry."}, "structure": {"cell": {"a": 4.248, "c": 2.921}, "sites": [["Ta", "1a", 0, 0, 0], ["Ru", "1d", "1/3", "2/3", 0.5], ["As", "1f", "2/3", "1/3", 0.5]], "relaxed_in": "r²SCAN", "starting_structure": "a calculated one from the Alexandria database"}, "values": {"band_gap_eV": 0.0, "band_gap_with_spin_orbit_eV": 0.0}, "ground_state": {"method": "r²SCAN", "program": "dft", "energy_above_hull_meV_per_atom": 137, "band_gap_eV": 0.0, "band_gap_with_spin_orbit_eV": 0.0, "magnetic_order": "none"}, "notes_on_the_results": {"notes": ["When HSE06 is made self-consistent with spin–orbit coupling, there is still no gap.", "The remaining notes are on the crystal's structure and ground state.", "The crystal lies 137 meV per atom above another structure of this formula, one built by analogy with a form of TaRuSb, in space group F-43m."]}, "run_times": {"this_property": ["HSE06 single point with band energies (3 atoms, 441 k-points, bands at 6 k-points): 20 s on 16 vCPUs (Intel Xeon).", "r²SCAN+SOC single point with band energies (3 atoms, 704 k-points, with a search for the band edges over many further k-points): 23 s on 4 vCPUs (Intel Xeon).", "HSE06+SOC single point with band energies (3 atoms, 441 k-points, bands at 4 k-points): 93 s on 16 vCPUs (AMD EPYC).", "Together these used 32 vCPU-minutes."]}}